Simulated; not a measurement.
{"material": "amorphous Ge₃₃Te₃₅Se₃₂", "nominal_atomic_percent": {"Ge": 33.0, "Se": 32.0, "Te": 35.0}, "how_its_cells_were_made": "A learned potential (a NEP) cooled 6 melts of about 100 atoms (starting temperature 1200 K) at 0.7 K/ps, under 0.3 GPa, and another, PET-MAD, annealed them. VASP, in r²SCAN+rVV10 without spin, then relaxed each glass's atoms and volume at 0 K. The melts were cooled under a load, which was chosen to bring six trial glasses near their measured densities. So fast a quench leaves more disorder than a real glass has, and the composition may really crystallise or unmix.", "cell": "Number 1 of 6. One cell's values scatter about the glass's.", "atoms_in_the_cell": {"Ge": 33, "Se": 32, "Te": 35}, "structure": {"method": "A learned potential's quench, last relaxed in r²SCAN+rVV10 by our DFT code.", "cubic_cell_side_angstrom": 14.624, "positions_angstrom": {"Ge": [[6.45, 1.55, 6.91], [11.19, 5.86, 11.26], [12.08, 0.53, 14.55], [2.47, 9.96, 10.98], [2.95, 11.44, 2.1], [3.89, 0.26, 2.86], [0.51, 13.77, 0.9], [3.7, 6.58, 12.17], [0.17, 5.15, 4.94], [5.38, 11.81, 11.51], [10.9, 11.74, 1.15], [9.41, 9.21, 6.46], [3.56, 5.93, 6.03], [2.05, 5.9, 8.36], [5.66, 2.01, 0.63], [5.87, 5.55, 10.28], [4.97, 11.42, 4.96], [4.14, 7.61, 2.49], [4.25, 14.31, 9.3], [1.04, 3.3, 1.76], [13.82, 11.47, 7.06], [9.12, 1.59, 4.88], [11.04, 4.48, 3.64], [10.44, 13.7, 6.89], [6.44, 8.42, 5.86], [13.06, 4.79, 8.34], [13.03, 11.39, 3.8], [14.22, 11.52, 1.55], [6.54, 5.3, 14.06], [14.37, 7.45, 10.83], [9.29, 11.19, 12.23], [0.66, 13.24, 9.72], [13.4, 3.64, 13.32]], "Se": [[11.6, 13.91, 1.93], [14.04, 14.36, 13.47], [7.43, 4.65, 11.87], [6.49, 4.92, 8.15], [13.87, 9.77, 5.37], [10.09, 11.14, 7.7], [7.15, 2.88, 5.09], [12.77, 2.48, 11.34], [6.3, 0.14, 1.87], [4.1, 11.67, 9.49], [12.66, 10.72, 14.55], [5.47, 7.78, 11.11], [10.86, 10.58, 3.23], [7.84, 7.91, 7.72], [12.13, 2.86, 0.55], [11.99, 6.9, 9.28], [7.45, 3.59, 0.79], [12.89, 6.02, 12.99], [10.8, 9.38, 11.9], [3.62, 4.76, 10.61], [1.41, 12.01, 7.77], [4.16, 5.27, 14.14], [2.23, 4.02, 5.2], [7.9, 9.95, 4.75], [7.43, 10.76, 10.79], [10.03, 2.43, 2.89], [1.79, 7.9, 12.6], [14.44, 6.43, 6.95], [4.0, 10.45, 12.88], [4.41, 9.46, 6.45], [1.36, 9.95, 1.17], [5.51, 14.16, 6.11]], "Te": [[2.33, 8.01, 4.58], [8.55, 11.47, 0.08], [2.22, 0.19, 11.01], [7.19, 7.66, 0.31], [5.93, 6.42, 4.22], [8.83, 13.68, 4.74], [9.88, 0.37, 13.19], [11.34, 6.12, 1.68], [11.34, 7.74, 5.6], [13.03, 13.44, 5.52], [6.47, 14.14, 12.08], [3.12, 13.54, 0.43], [0.41, 4.87, 10.24], [0.42, 1.97, 7.66], [9.52, 5.61, 5.48], [1.56, 8.53, 8.8], [2.36, 12.23, 4.46], [8.41, 1.04, 8.58], [13.31, 0.1, 8.73], [12.34, 10.73, 9.13], [13.02, 3.26, 4.81], [0.34, 0.84, 2.78], [3.05, 0.41, 6.92], [5.22, 10.21, 2.34], [0.05, 11.22, 11.32], [1.29, 3.31, 13.7], [0.18, 6.9, 3.05], [4.82, 1.61, 12.78], [10.73, 13.21, 11.33], [3.78, 2.99, 2.2], [8.58, 6.76, 2.54], [9.16, 7.31, 11.88], [10.48, 2.18, 7.09], [4.48, 2.87, 7.94], [10.4, 3.41, 11.24]]}}, "density": {"method": "The volume that VASP's r²SCAN+rVV10 gave after the learned potential's quench.", "known_error": "It was about 4% under the measured density in 32 chalcogenide glasses and films.", "g_per_cm3": 4.99}, "thermal_conductivity": {"method": "Calculated by the harmonic theory of Allen and Feldman, in r²SCAN+rVV10 without spin, by our plane-wave PAW DFT code. That relaxed the cell's atoms again at its volume, to 0.003 eV/Å, and found its force constants by perturbation theory, at 300 eV and Γ. They were interpolated to 4×4×4 wavevectors. The long-ranged forces of the Born charges are left out in this cell, where the filled and empty levels at that k-point, which may be a defect's, lie within 0.5 eV, and the levels there are smeared by 0.05 eV. A mode's diffusivity sums its couplings to the others by the heat flux, and we gave that sum's delta function a Gaussian's standard deviation of 0.34 meV, which is four spacings of the lower half of the modes. The modes have Bose–Einstein statistics, and the structure is frozen at every temperature. Anharmonicity, the long free paths of sound waves, any electrons' heat and a film's interfaces are left out.", "known_error": "It usually reads low, and it failed its check on changes. For about 35 chalcogenide glasses and films at room temperature, it gave a median of about 0.75 of the measured value, and 0.6 to 1.15 for eight in ten. Most bulk selenides read about 0.7, as did Ge₂Sb₂Te₅, the best-measured film, while one laboratory's films and two Te-rich glasses mostly read high. It followed the changes among bulk Ge–Ga–Se glasses, but among like tellurides it did worse than assuming none. Other temperatures are unchecked, and many such glasses soften or crystallise below 600 K.", "at_300_k_w_per_m_k": 0.14, "along_x_y_and_z_at_300_k_w_per_m_k": [0.162, 0.147, 0.113], "by_temperature_w_per_m_k": {"100 K": 0.13, "150 K": 0.136, "200 K": 0.139, "250 K": 0.14, "300 K": 0.14, "400 K": 0.141, "500 K": 0.141, "600 K": 0.142}}, "run_times": ["r²SCAN+rVV10 relaxation, perturbation theory and Allen–Feldman sums in our DFT code (100 atoms): 1,150 s on 16 vCPUs (AMD EPYC)."]}